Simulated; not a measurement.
{"material": "amorphous Si₉₄Zr₆ oxynitride with 93% N", "family": "silicate glasses and oxynitrides", "design": {"base": "Si", "second": "Zr", "second_percent": 6, "third": null, "third_percent": 0, "fourth": null, "fourth_percent": 0, "nitrogen": 93}, "nominal_atomic_percent": {"N": 53.68, "O": 4.04, "Si": 39.74, "Zr": 2.54}, "method": "One cell of this glass, which learned potentials quenched from the melt and DFT then relaxed. One cell's values scatter about the glass's. Springs kept the hot anions from pairing. So fast a quench leaves more disorder than a real glass has, and the composition may really crystallise or unmix. VASP then calculated the cells in r²SCAN+rVV10 at one k-point, without spin. A cell counts as relaxed if no force is over 0.15 eV/Å. A learned potential proposes how the ions follow a strain or a field, and directions in which it slides are pinned. That can leave one cell's modulus a fifth too high. The moduli are Voigt's averages, an upper bound. Neighbours are counted within 1.32 times the cation's usual distance to its three nearest anions, and their means are over the cations. The mean bond length averages each kind of bond's median. The formation energy is from the elements' crystals and molecules, whose runs had their own cutoff and k-meshes, with no correction. The electrons' responses are plain r²SCAN's. The spectrum is of independent electrons on a finer mesh, with the empty bands raised by HSE06's shift. Tauc's line is fitted where α is 30,000 to 200,000 per cm, and no gap is given where it ends well below the cells' lowest transitions. The index is at 633 nm, from ε∞ in a finite field, with that spectrum's dispersion.", "check_against_measurements": {"summary": "Against measurements on dense films and bulk glasses of oxides and oxynitrides, this method's mean error, and its root-mean-square error in a change, were: density 1% low and 5% (45 cases); Young's modulus 18% low and 21% (29 cases); index 1% high and 3% (34 cases); dielectric constant κ 3% low and 37% (76 cases); Tauc gap 13% low and 23% (31 cases, and 1 with no value). Over amorphous materials of all sorts, they were 1% high and 2% for 50 bond lengths, and 1% high and 13% for 53 coordination numbers. No formation energy or thermal conductivity was compared.", "properties": {"density": {"bar": "met", "least_change_taken_as_resolved": "12%"}, "Young's modulus": {"bar": "missed, with an error in a change of 21% (23% among films), against a bar of 11% and 64% for predicting no change", "least_change_taken_as_resolved": "26%"}, "refractive index": {"bar": "missed, with an error in a change of 4.1% among films, against a bar of 3.5% and 19% for predicting no change", "least_change_taken_as_resolved": "7%"}, "dielectric constant κ": {"bar": "missed, with an error in a change of 37% (45% among films), against a bar of 15% and 90% for predicting no change", "least_change_taken_as_resolved": "45%"}, "Tauc gap": {"bar": "missed, with an error in a change of 23%, against a bar of 9% and 39% for predicting no change", "least_change_taken_as_resolved": "26%"}, "mean bond length": {"bar": "missed, with an error in a change of 2.7% among films, against a bar of 2% and 22% for predicting no change", "least_change_taken_as_resolved": "4%"}, "mean coordination number": {"bar": "missed, with an error in a change of 13% (15% among films), against a bar of 10% and 69% for predicting no change", "least_change_taken_as_resolved": "17%"}}}, "atoms_in_the_cell": {"N": 52, "O": 4, "Si": 39, "Zr": 2}, "density_g_per_cm3": 3.15, "youngs_modulus_gpa": 260.978, "mean_coordination": 4.122, "mean_bond_length_angstrom": 1.768, "formation_energy_ev_per_atom": -1.25, "static_dielectric_constant": 8.467, "refractive_index": 2.038, "tauc_gap_ev": 3.645, "bulk_modulus_gpa": 175.875, "shear_modulus_gpa": 104.167, "electronic_dielectric_constant": 4.03, "hse06_gap_between_levels_at_gamma_ev": 3.766, "failures": [], "structure_from_the_learned_potential": {"cubic_cell_side_angstrom": 10.29, "positions_angstrom": {"N": [[7.586, 9.314, 7.494], [9.454, 2.751, 7.74], [5.019, 7.396, 3.174], [2.068, 1.207, 3.769], [3.375, 0.746, 1.422], [5.783, 2.886, 5.83], [9.65, 1.896, 2.871], [2.538, 8.718, 2.741], [3.464, 1.295, 8.629], [7.0, 2.969, 3.105], [0.42, 10.186, 1.963], [4.644, 5.135, 4.671], [0.107, 1.409, 10.058], [3.749, 7.808, 5.292], [8.06, 0.688, 0.687], [4.64, 3.646, 8.085], [3.081, 8.663, 7.869], [1.868, 3.75, 8.073], [1.33, 7.092, 0.915], [9.513, 8.793, 9.922], [8.494, 6.682, 8.254], [0.615, 2.155, 5.845], [3.197, 2.761, 5.963], [7.313, 0.847, 5.226], [5.085, 4.932, 1.803], [7.098, 8.297, 9.913], [5.529, 2.28, 0.667], [6.67, 8.697, 4.808], [9.307, 4.614, 2.578], [8.299, 3.271, 0.129], [10.208, 9.866, 4.777], [3.596, 6.111, 7.097], [0.29, 4.176, 10.158], [6.273, 6.77, 6.633], [9.039, 6.335, 0.881], [10.059, 4.928, 6.601], [4.473, 7.512, 0.543], [1.866, 9.558, 10.093], [8.476, 3.252, 5.113], [5.298, 10.041, 9.725], [8.993, 7.499, 5.887], [6.75, 1.699, 8.489], [6.761, 8.95, 1.907], [4.598, 10.223, 3.964], [4.371, 2.711, 3.361], [0.793, 6.526, 8.769], [0.148, 7.233, 3.414], [3.214, 5.381, 9.779], [5.163, 10.259, 6.812], [1.077, 7.44, 6.171], [5.697, 5.768, 9.191], [7.275, 4.321, 7.527]], "O": [[2.522, 0.249, 6.242], [2.721, 6.021, 2.954], [7.729, 6.769, 3.292], [0.098, 10.178, 7.814]], "Si": [[5.685, 8.657, 0.441], [0.005, 8.125, 4.955], [1.551, 4.967, 9.308], [2.691, 7.587, 6.622], [8.233, 8.284, 8.722], [7.982, 9.273, 0.72], [4.767, 5.832, 0.366], [4.74, 6.458, 5.828], [3.542, 10.221, 7.453], [0.438, 0.63, 3.523], [3.254, 2.772, 7.729], [4.312, 1.101, 10.262], [9.721, 2.839, 9.428], [6.124, 3.049, 7.516], [9.215, 4.609, 0.842], [6.998, 2.418, 4.776], [6.228, 0.05, 8.148], [10.058, 6.602, 7.088], [3.92, 8.608, 3.789], [0.437, 10.135, 9.379], [10.258, 7.13, 10.254], [7.401, 8.004, 6.152], [5.886, 10.178, 5.194], [9.158, 6.333, 2.663], [8.736, 3.259, 3.381], [7.109, 2.001, 10.249], [8.661, 3.957, 6.654], [2.045, 9.866, 1.466], [4.419, 3.445, 4.973], [4.245, 5.25, 8.379], [0.622, 3.441, 6.948], [3.662, 1.161, 3.101], [1.667, 7.217, 2.54], [2.112, 1.575, 5.416], [4.343, 5.834, 3.125], [5.544, 3.235, 2.168], [6.613, 7.952, 3.274], [9.656, 1.125, 1.318], [6.948, 5.916, 8.018]], "Zr": [[9.279, 0.759, 6.314], [2.751, 7.74, 9.661]]}}, "structure_relaxed_by_dft": {"cubic_cell_side_angstrom": 10.296, "positions_angstrom": {"N": [[7.599, 9.332, 7.495], [9.459, 2.742, 7.744], [5.023, 7.398, 3.171], [2.072, 1.206, 3.771], [3.378, 0.744, 1.427], [5.789, 2.893, 5.835], [9.654, 1.9, 2.876], [2.539, 8.713, 2.737], [3.471, 1.296, 8.634], [7.006, 2.981, 3.114], [0.418, 10.194, 1.962], [4.64, 5.138, 4.671], [0.111, 1.41, 10.068], [3.756, 7.815, 5.298], [8.067, 0.693, 0.694], [4.642, 3.653, 8.086], [3.067, 8.667, 7.882], [1.869, 3.75, 8.082], [1.323, 7.086, 0.906], [9.521, 8.808, 9.929], [8.511, 6.699, 8.247], [0.62, 2.142, 5.856], [3.195, 2.765, 5.965], [7.314, 0.846, 5.255], [5.084, 4.928, 1.804], [7.108, 8.302, 9.913], [5.531, 2.279, 0.677], [6.678, 8.705, 4.806], [9.315, 4.618, 2.587], [8.308, 3.271, 0.132], [10.208, 9.882, 4.779], [3.599, 6.12, 7.094], [0.289, 4.18, 10.159], [6.28, 6.773, 6.633], [9.037, 6.33, 0.88], [10.069, 4.923, 6.607], [4.476, 7.519, 0.538], [1.877, 9.566, 10.102], [8.478, 3.259, 5.119], [5.306, 10.056, 9.731], [9.004, 7.514, 5.892], [6.753, 1.709, 8.506], [6.763, 8.947, 1.897], [4.602, 10.228, 3.963], [4.375, 2.711, 3.368], [0.791, 6.533, 8.771], [0.148, 7.238, 3.411], [3.219, 5.388, 9.779], [5.164, 10.258, 6.824], [1.078, 7.448, 6.17], [5.702, 5.772, 9.196], [7.283, 4.327, 7.537]], "O": [[2.531, 0.245, 6.241], [2.724, 6.017, 2.933], [7.732, 6.778, 3.293], [0.087, 10.173, 7.829]], "Si": [[5.69, 8.663, 0.43], [0.007, 8.138, 4.954], [1.55, 4.972, 9.313], [2.695, 7.598, 6.62], [8.238, 8.298, 8.725], [7.987, 9.285, 0.718], [4.772, 5.837, 0.365], [4.747, 6.462, 5.825], [3.541, 10.222, 7.463], [0.441, 0.634, 3.519], [3.257, 2.773, 7.732], [4.31, 1.102, 10.269], [9.729, 2.837, 9.434], [6.126, 3.055, 7.524], [9.226, 4.606, 0.85], [7.003, 2.415, 4.784], [6.235, 0.06, 8.154], [10.071, 6.597, 7.077], [3.921, 8.611, 3.791], [0.446, 10.139, 9.398], [10.249, 7.131, 10.256], [7.407, 8.008, 6.151], [5.881, 10.182, 5.203], [9.16, 6.339, 2.666], [8.743, 3.265, 3.39], [7.111, 1.997, 10.268], [8.666, 3.957, 6.665], [2.046, 9.871, 1.474], [4.422, 3.446, 4.976], [4.246, 5.256, 8.374], [0.626, 3.436, 6.952], [3.664, 1.162, 3.104], [1.664, 7.214, 2.533], [2.114, 1.572, 5.418], [4.347, 5.836, 3.125], [5.55, 3.236, 2.177], [6.613, 7.963, 3.271], [9.661, 1.133, 1.321], [6.957, 5.924, 8.023]], "Zr": [[9.286, 0.749, 6.338], [2.744, 7.742, 9.669]]}}, "run_times": ["melt and quench on the learned potential PET-MAD-S 1.6 (with VASP's single points, to correct its pressure), 6 runs (97 to 104 atoms): 5,161 to 7,107 s each on 4 vCPUs (AMD EPYC).", "r²SCAN+rVV10 relaxation in VASP, 6 runs (97 to 104 atoms): 237 to 510 s each on 16 vCPUs (AMD EPYC).", "r²SCAN response to a field in VASP, 4 runs (97 to 104 atoms): 763 to 1,307 s each on 16 vCPUs (AMD EPYC).", "r²SCAN+rVV10 force constants in VASP, 4 runs (97 to 104 atoms): 330 to 539 s each on 16 vCPUs (AMD EPYC, Intel Xeon).", "r²SCAN+rVV10 elastic constants in VASP, 6 runs (97 to 104 atoms): 419 to 921 s each on 16 vCPUs (AMD EPYC, Intel Xeon).", "HSE06 levels in VASP, 4 runs (97 to 104 atoms): 95 to 132 s each on 16 vCPUs (AMD EPYC).", "r²SCAN optical spectrum in VASP, 4 runs (97 to 104 atoms): 256 to 521 s each on 16 vCPUs (AMD EPYC, Intel Xeon)."]}